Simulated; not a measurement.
{"formula": "Gd2HfO5", "space_group": "Pnma", "property": "Raman spectrum", "method": {"name": "harmonic modes at Γ, from force constants by displacements in r²SCAN, and Raman tensors by perturbation theory in PBEsol, with Placzek's formula for a powder's areas at 532 nm and 300 K, off resonance", "program": "The DFT code, with our own scripts for the modes, their symmetries and their areas", "known_error": "In our tests on 11 magnets with a gap, ten of them with a U, half of 62 measured Raman lines were met within 1.2%, and nine in ten within 3.8%."}, "notes": ["Strongest means of largest area. Widths aren't calculated, and a narrow line may stand taller.", "At third order the DFT code takes a magnet only in a GGA without a U, whose gap is usually far too narrow, and the response may then be several times too large. So the lines' areas, the permittivity and any longitudinal frequency are unsettled, and nothing that rests on them counts as a value.", "Only a few kinds of bond are examined in naming a mode's motion, so it may also stretch others.", "Scattering by magnons is left out.", "The values leave out spin–orbit coupling.", "The remaining notes are on the crystal's structure and ground state.", "The gap in r²SCAN is typically 20 to 30% too narrow, by our tests.", "r²SCAN can choose the wrong magnetic order, or give one to a crystal that really has none."], "caution": "Some of these results are doubtful; see the notes after them.", "structure": {"cell": {"a": 10.725, "b": 3.777, "c": 11.619}, "sites": [["Gd", "4c", 0.1239, 0.25, 0.2257], ["Gd", "4c", 0.131, 0.25, 0.5606], ["Hf", "4c", 0.1657, 0.25, 0.8884], ["O", "4c", 0.2325, 0.25, 0.0522], ["O", "4c", 0.2472, 0.25, 0.7331], ["O", "4c", 0.2635, 0.25, 0.3905], ["O", "4c", 0.4902, 0.25, 0.6509], ["O", "4c", 0.4988, 0.25, 0.1049]], "relaxed_in": "r²SCAN", "starting_structure": "a calculated one from the Alexandria database"}, "values": {"lines_allowed_by_symmetry": 48, "strongest_line_cm-1": null, "strongest_line_percent_of_area": null, "strongest_line_efficiency_1e-9_per_cm_per_sr": null, "total_efficiency_1e-9_per_cm_per_sr": null, "lines": [{"frequency_cm-1": 55, "symmetry": "Ag", "area_percent_of_strongest": null, "kinetic_energy_and_motion": "Hf 52%, Gd 36%"}, {"frequency_cm-1": 66, "symmetry": "Ag", "area_percent_of_strongest": null, "kinetic_energy_and_motion": "Gd 62%, Hf 27%"}, {"frequency_cm-1": 66, "symmetry": "B3g", "area_percent_of_strongest": null, "kinetic_energy_and_motion": "Gd 48%, Hf 43%"}, {"frequency_cm-1": 71, "symmetry": "B1g", "area_percent_of_strongest": null, "kinetic_energy_and_motion": "Hf 52%, Gd 40%"}, {"frequency_cm-1": 72, "symmetry": "B2g", "area_percent_of_strongest": null, "kinetic_energy_and_motion": "Gd 49%, Hf 31%, O 19%"}, {"frequency_cm-1": 97, "symmetry": "B1g", "area_percent_of_strongest": null, "kinetic_energy_and_motion": "Gd 92%"}, {"frequency_cm-1": 99, "symmetry": "Ag", "area_percent_of_strongest": null, "kinetic_energy_and_motion": "Gd 82%"}, {"frequency_cm-1": 103, "symmetry": "B3g", "area_percent_of_strongest": null, "kinetic_energy_and_motion": "Gd 82%"}, {"frequency_cm-1": 110, "symmetry": "B2g", "area_percent_of_strongest": null, "kinetic_energy_and_motion": "Gd 61%, Hf 25%"}, {"frequency_cm-1": 113, "symmetry": "B3g", "area_percent_of_strongest": null, "kinetic_energy_and_motion": "Gd 63%, Hf 35%"}, {"frequency_cm-1": 124, "symmetry": "B1g", "area_percent_of_strongest": null, "kinetic_energy_and_motion": "Gd 63%, Hf 35%"}, {"frequency_cm-1": 126, "symmetry": "B2g", "area_percent_of_strongest": null, "kinetic_energy_and_motion": "Gd 81%, Hf 16%"}, {"frequency_cm-1": 143, "symmetry": "B2g", "area_percent_of_strongest": null, "kinetic_energy_and_motion": "Gd 52%, Hf 38%"}, {"frequency_cm-1": 144, "symmetry": "Ag", "area_percent_of_strongest": null, "kinetic_energy_and_motion": "Gd 47%, Hf 29%, O 24%"}, {"frequency_cm-1": 160, "symmetry": "Ag", "area_percent_of_strongest": null, "kinetic_energy_and_motion": "Gd 70%, Hf 20%"}, {"frequency_cm-1": 174, "symmetry": "B2g", "area_percent_of_strongest": null, "kinetic_energy_and_motion": "Gd 63%, Hf 29%"}, {"frequency_cm-1": 176, "symmetry": "B2g", "area_percent_of_strongest": null, "kinetic_energy_and_motion": "Gd 62%, Hf 28%"}, {"frequency_cm-1": 203, "symmetry": "Ag", "area_percent_of_strongest": null, "kinetic_energy_and_motion": "Gd 76%, Hf 18%"}, {"frequency_cm-1": 225, "symmetry": "Ag", "area_percent_of_strongest": null, "kinetic_energy_and_motion": "O 81%"}, {"frequency_cm-1": 230, "symmetry": "B2g", "area_percent_of_strongest": null, "kinetic_energy_and_motion": "O 79%, Gd 17%"}, {"frequency_cm-1": 256, "symmetry": "B3g", "area_percent_of_strongest": null, "kinetic_energy_and_motion": "O 95%"}, {"frequency_cm-1": 258, "symmetry": "B1g", "area_percent_of_strongest": null, "kinetic_energy_and_motion": "O 97%"}, {"frequency_cm-1": 265, "symmetry": "Ag", "area_percent_of_strongest": null, "kinetic_energy_and_motion": "O 89%"}, {"frequency_cm-1": 273, "symmetry": "B2g", "area_percent_of_strongest": null, "kinetic_energy_and_motion": "O 95%"}, {"frequency_cm-1": 278, "symmetry": "B3g", "area_percent_of_strongest": null, "kinetic_energy_and_motion": "O 98%"}, {"frequency_cm-1": 289, "symmetry": "B1g", "area_percent_of_strongest": null, "kinetic_energy_and_motion": "O 99%"}, {"frequency_cm-1": 344, "symmetry": "B3g", "area_percent_of_strongest": null, "kinetic_energy_and_motion": "O 95%"}, {"frequency_cm-1": 350, "symmetry": "Ag", "area_percent_of_strongest": null, "kinetic_energy_and_motion": "O 94%"}, {"frequency_cm-1": 353, "symmetry": "B2g", "area_percent_of_strongest": null, "kinetic_energy_and_motion": "O 96%"}, {"frequency_cm-1": 356, "symmetry": "Ag", "area_percent_of_strongest": null, "kinetic_energy_and_motion": "O 95%"}, {"frequency_cm-1": 370, "symmetry": "B2g", "area_percent_of_strongest": null, "kinetic_energy_and_motion": "O 96%"}, {"frequency_cm-1": 374, "symmetry": "B1g", "area_percent_of_strongest": null, "kinetic_energy_and_motion": "O 99%"}, {"frequency_cm-1": 379, "symmetry": "Ag", "area_percent_of_strongest": null, "kinetic_energy_and_motion": "O 92%"}, {"frequency_cm-1": 391, "symmetry": "B2g", "area_percent_of_strongest": null, "kinetic_energy_and_motion": "O 93%"}, {"frequency_cm-1": 393, "symmetry": "B1g", "area_percent_of_strongest": null, "kinetic_energy_and_motion": "O 97%"}, {"frequency_cm-1": 431, "symmetry": "B3g", "area_percent_of_strongest": null, "kinetic_energy_and_motion": "O 99%"}, {"frequency_cm-1": 447, "symmetry": "Ag", "area_percent_of_strongest": null, "kinetic_energy_and_motion": "O 92%"}, {"frequency_cm-1": 471, "symmetry": "B2g", "area_percent_of_strongest": null, "kinetic_energy_and_motion": "O 98%"}, {"frequency_cm-1": 472, "symmetry": "Ag", "area_percent_of_strongest": null, "kinetic_energy_and_motion": "O 97%"}, {"frequency_cm-1": 500, "symmetry": "B2g", "area_percent_of_strongest": null, "kinetic_energy_and_motion": "O 95%"}, {"frequency_cm-1": 550, "symmetry": "Ag", "area_percent_of_strongest": null, "kinetic_energy_and_motion": "O 97%; stretches Hf–O"}, {"frequency_cm-1": 607, "symmetry": "B2g", "area_percent_of_strongest": null, "kinetic_energy_and_motion": "O 92%; stretches Hf–O"}, {"frequency_cm-1": 614, "symmetry": "Ag", "area_percent_of_strongest": null, "kinetic_energy_and_motion": "O 92%; stretches Hf–O"}, {"frequency_cm-1": 646, "symmetry": "B3g", "area_percent_of_strongest": null, "kinetic_energy_and_motion": "O 97%; stretches Hf–O"}, {"frequency_cm-1": 648, "symmetry": "B1g", "area_percent_of_strongest": null, "kinetic_energy_and_motion": "O 97%; stretches Hf–O"}, {"frequency_cm-1": 678, "symmetry": "B2g", "area_percent_of_strongest": null, "kinetic_energy_and_motion": "O 94%; stretches Hf–O"}, {"frequency_cm-1": 735, "symmetry": "Ag", "area_percent_of_strongest": null, "kinetic_energy_and_motion": "O 99%; stretches Hf–O"}, {"frequency_cm-1": 737, "symmetry": "B2g", "area_percent_of_strongest": null, "kinetic_energy_and_motion": "O 96%; stretches Hf–O"}], "optical_modes_by_where_symmetry_allows_them": {"Raman": "16Ag + 8B1g + 16B2g + 8B3g", "infrared": "15B1u + 7B2u + 15B3u", "neither Raman nor infrared": "8Au"}, "mean_electronic_permittivity_in_PBEsol": null}, "ground_state": {"method": "r²SCAN", "program": "dft", "energy_above_hull_meV_per_atom": 49, "magnetic_order": "antiferromagnetic", "kind_of_order_is_decided_in_this_method": false}, "notes_on_the_results": {"notes": ["By the unsettled areas, the line of largest area, at 735 cm⁻¹ and of symmetry Ag, has an efficiency of 79.3 × 10⁻⁹ per cm and steradian, and 12% of the area of all the lines. Together, they have 636 × 10⁻⁹ per cm and steradian.", "The line at 289 cm⁻¹ is 91% as strong as the strongest, so a small error could make them change places.", "In the vibration at 735 cm⁻¹, with the largest move of an atom taken as 0.1 Å, the first-order changes of length include 0.00 to +0.10 Å for Hf–O (1.94 to 2.04 Å long, and changing most at 1.94) and −0.06 to 0.00 Å for Gd–O (2.33 to 2.43 Å long, and changing most at 2.41).", "For the three strongest lines by the unsettled areas, the sites with at least 15% of the kinetic energy are: O4 (53%), O2 (28%) and O1 (17%) in the Ag line at 735 cm⁻¹; O5 (69%) and O4 (27%) in the B1g line at 289 cm⁻¹; O3 (44%), O5 (16%) and O2 (15%) in the Ag line at 379 cm⁻¹. An element's sites are numbered in the structure's order.", "A separate calculation of its harmonic spectrum, by frozen waves, found no imaginary mode at its own wavevectors.", "The remaining notes are on the crystal's structure and ground state.", "The magnetic order is undecided, since the lowest states are too close to rank with confidence."]}, "run_times": {"this_property": ["r²SCAN finite-difference Γ-point phonons with their ground state (32 atoms, 20 k-points, spin-polarised): 14 min on 16 vCPUs (AMD EPYC).", "PBEsol single point (32 atoms, 20 k-points, spin-polarised): 57 s on 4 vCPUs (AMD EPYC).", "PBEsol single point (32 atoms, 90 k-points, spin-polarised): 41 s on 16 vCPUs (AMD EPYC).", "PBEsol DFPT Raman tensors and χ⁽²⁾ with their ground state (32 atoms, 6 k-points, 72-point k-mesh for the field's response in a reduced basis, spin-polarised): 77 min on 32 vCPUs (AMD EPYC).", "PBEsol single point with band energies, 2 runs (32 atoms, 90 k-points, spin-polarised): 53 s (bands at 18 k-points) and 92 s (bands at 58 k-points) on 16 vCPUs (AMD EPYC).", "Together these used 46 vCPU-hours."]}}